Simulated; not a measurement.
{"what": "Modifying a surface, as before an etch: added HF, on a rearranged form of fluorinated hexagonal La₂O₃(0001), with F", "coverage": "6 HF molecules in the cell, which is 5.0 per nm², or 2/3 for each (1×1) cell of the unreconstructed face", "series": "The coverage changes, through 1, 2, 4, 6 and 8 in the cell.", "method": "Plane-wave PAW DFT in our DFT code, with a smooth cutoff centred on 570 eV, a Γ-centred 2×2 mesh, a dipole correction, and Gaussian smearing of 0.02 eV, extrapolated to zero. Slabs and gases were relaxed in r²SCAN+rVV10. RPBE, rev-vdW-DF2 and HSE06 are single points on the r²SCAN+rVV10 structures and lattice, and of those only rev-vdW-DF2 has dispersion. The cell keeps the untreated lattice, so a modified layer can be strained. Energies have no zero-point, thermal or spin–orbit terms, and none is a barrier. Each slab's energy had a search for lower electronic states, spin-polarised ones included (a lighter one in HSE06). Each gas is the lowest of a few shapes, in each functional's own lowest spin, which needn't be the measured ground state.", "starting_surface": "La₃₆F₁₈O₄₅, over 120.3 Å². The slab was cut from the bulk crystal, with 2 layers of five planes, of which the lowest is held. Some of the top layer's O were each exchanged for two F, at places that were sought with the learned potential PET-MAD and ranked in r²SCAN+rVV10. That layer is an oxyfluoride, with about a quarter of the F below the surface. Its back is bare and relaxed. The ending has many forms. This is the lowest that a search found in this cell, and an adsorbate may bring about a lower one. All that, and any count in its name, describes the surface as it was first made. A further search with nothing added, on learned potentials and then in DFT, found a rearranged form, which is the start here. Its energy against the first, in eV a cell, is -5.70 in r²SCAN+rVV10, -5.58 in RPBE and -5.46 in rev-vdW-DF2. Back bonds broken: 10 La–O and 21 La–F. New ones: 32 La–F and 12 La–O. Atoms other than H, N, O, S and halogens that lie over 1.2 Å from the first places that they best match: 9 La (up to 2.3 Å). A real surface needn't have this form.", "search": "Basin hopping with short anneals, on the learned potentials PET-MAD-XS and PET-MAD-S (1.6), which have no spin, tried 16,141 structures, with the added atoms on the surface, in its bonds and beneath it. From the lowest, 200 more were tried on another learned potential. The lowest from a search that began on the surface as it was first made was a start and a candidate too. The lowest structures at a neighbouring coverage (after a further search) were also tried here, first on a learned potential. The surface's own atoms could move, but none was added or lost. A structure didn't count if a molecule had come off (but for a hydride that hydrogen bonds hold), if two like added atoms had bonded, if one lay among the held atoms, or if it stood over 6 Å above the starting top. DFT calculated 20 of them and relaxed 11, with PET-MAD-S choosing the optimiser's steps. The lowest in this cell needn't be the real surface's form, nor one that it can reach.", "known_errors": "This surface's values haven't been checked against measurements. On elemental metals, r²SCAN+rVV10 overbound 14 measured adatoms by a mean 12% of their bonds (0.41 eV), and RPBE erred by 5%. Against nine measured enthalpies of reactions among main-group gases, the bare electronic energies were off by a mean 2% (0.16 eV) in r²SCAN+rVV10, 8% in RPBE, 5% in rev-vdW-DF2 and 2% in HSE06. Against four of tungsten's fluorides, which also lack spin–orbit coupling, r²SCAN+rVV10 overbound by a mean 7% (0.9 eV). Removal energies haven't been checked against measurements, and aren't etch rates. They can jump by several eV between coverages, with how well the hole heals. Of about 1,600 whose remaining atoms another calculation also reached, a fifth were over 10% lower with the rest in its lowest known form. RPBE's removal energies can be far below the others'. In one test each on Si, TiN and HfO₂, relaxing the slabs in RPBE at its own volume raised them by 1, 5 and 19% (up to 0.65 eV), which closed under a fifth of that difference. A second search, twice as hard and from another seed, ended over 0.05 eV a cell above or below the first in 3 of 78 plain overlayers, and in 33 of 76 rebuilt layers. Those 33 differed by a median 3% of the mean reaction energy (0.04 eV), and four by over 10%. On the same structures and one k-point, VASP differed from our DFT code by a mean 0.7% in both 173 reaction energies (0.01 eV) and 100 removal energies (0.03 eV). Lower structures can still have been missed. A rebuilt layer's shift of levels depends on the structure that its search ended in, which all the methods share. In 76 such layers a second search moved it by a mean 22% (0.24 eV) in r²SCAN+rVV10, and by up to 2 eV, with a change of sign. It moved 78 plain overlayers' shifts by a mean 4%, and seven of those by 0.05 to 0.5 eV.", "lowest_structure_in_r²SCAN+rVV10": "Back bonds broken in the cell: 12 (3 of them to the starting surface's bridging OH, NHₓ or F). Added atoms that lie beneath a neighbour, other than H on N, O or a halogen: 3. Still whole: 0 of the 6 HF. New bonds among the surface's own atoms: 3 La–O and 6 La–F.", "reaction_energies_eV (negative is downhill)": [{"reaction": "HF(g) → HF(surface, split or whole)", "mean_from_the_starting_surface": {"r²SCAN+rVV10": -1.78, "RPBE": -1.06, "rev-vdW-DF2": -1.52, "HSE06": -1.48}, "methods_on_its_sign": "they agree", "mean_from_4_to_6_in_the_cell": {"r²SCAN+rVV10": -2.06, "RPBE": -1.41, "rev-vdW-DF2": -1.82, "HSE06": -1.81}}], "taking_off_an_atom": {"about": "The energy to take one atom of the surface into the gas, alone or with ligands from within 5 Å. PET-MAD-S ranked up to 12 unlike atoms that have enough within that reach, mostly with only their own and the nearest others, and DFT relaxed what the easiest of those left behind. That had no further search, so each value is an upper bound on its reaction's energy in this cell. A lone atom was taken from a modified site. Bonds and moves are net changes, since a like atom can drop into the hole. Only these products were tried.", "from_this_surface": [{"leaves_as": "LaF₃(g)", "its_unpaired_electrons_in_r²SCAN+rVV10": 0, "energy_eV": {"r²SCAN+rVV10": 5.43, "RPBE": 2.38, "rev-vdW-DF2": 4.55, "HSE06": 4.08}, "methods_on_the_sign": "they agree", "bonds_cut": {"La–F": 8, "La–O": 3}, "its_ligands": "It had 3 of its 3 ligands already.", "atoms_tried": 3, "largest_move_of_the_rest_Å": 3.2}, {"leaves_as": "H₂O(g)", "its_unpaired_electrons_in_r²SCAN+rVV10": 0, "energy_eV": {"r²SCAN+rVV10": 1.51, "RPBE": 0.85, "rev-vdW-DF2": 1.34, "HSE06": 1.24}, "methods_on_the_sign": "they agree", "bonds_cut": {"La–O": 3, "O–H": 1}, "net_bonds_gained_by_the_rest": {"La–F": 3, "La–O": -2}, "its_ligands": "It had 1 of its 2 ligands, and took 1 from other atoms.", "atoms_tried": 2, "largest_move_of_the_rest_Å": 2.81}]}, "the_modified_layer": {"about": "All in r²SCAN+rVV10, as means over each group. For the surface's own atoms, two numbers are the values before and after the modification. Bonds are judged by distance. A back bond joins two of the starting surface's atoms, other than H and terminal groups, and counts as broken once it's 25% longer or another atom has gone into it. ICOHP (more negative for a stronger covalent bond, and not a bond energy) and the bond order ICOBI come from our DFT code's own, still provisional projection, and compare only between bonds of the same elements. Bader's charges are left out where their basins are in doubt. Löwdin's depend on the projection, and show only trends. An H on an anion can lie near enough to La to count as bonded to it, here and in the removals, which is only a contact.", "added_atoms": [{"atoms": "3 F, bonded to 2 La", "height_over_those_Å": 1.4, "Bader_charge_e": -0.82, "Löwdin_charge_e": -0.52, "F–La": {"length_Å": 2.424, "ICOHP_eV": -3.28, "ICOBI": 0.38}}, {"atoms": "3 F, bonded to 3 La, with at least one of those over 0.6 Å above it", "height_over_those_Å": 0.01, "Bader_charge_e": -0.8, "Löwdin_charge_e": -0.42, "F–La": {"length_Å": 2.455, "range_Å": [2.36, 2.64], "ICOHP_eV": -2.8, "ICOBI": 0.3}}, {"atoms": "6 H, bonded to 1 O", "height_over_those_Å": 0.95, "Bader_charge_e": 0.56, "Löwdin_charge_e": 0.39, "H–O": {"length_Å": 0.962, "ICOHP_eV": -9.36, "ICOBI": 0.82}}], "lowest_and_highest_added_atom_over_the_starting_top_Å": [-2.09, 1.28], "mean_distance_to_the_nearest_like_added_atom_Å": {"F": 3.93, "H": 3.93}, "the_surface's_atoms": [{"atoms": "3 La, bonded to 1 F of the added atoms", "rise_Å": 0.01, "Bader_charge_e": [2.18, 2.21], "change_of_Löwdin_charge_e": 0.05, "back_bonds_an_atom": {"before": 8.0, "kept": 7.0, "broken": 1.0}, "kept_back_bonds": {"to": "F, O", "length_Å": [2.439, 2.444], "ICOHP_eV": [-3.14, -3.12], "ICOBI": [0.398, 0.397]}}, {"atoms": "6 La, bonded to 2 F of the added atoms", "rise_Å": 0.27, "Bader_charge_e": [2.22, 2.31], "change_of_Löwdin_charge_e": 0.09, "back_bonds_an_atom": {"before": 7.0, "kept": 6.5, "broken": 0.5, "new": {"F": 0.5}}, "kept_back_bonds": {"to": "F, O", "length_Å": [2.456, 2.538], "ICOHP_eV": [-3.11, -2.54], "ICOBI": [0.404, 0.314]}}, {"atoms": "6 lifted O, bonded to 1 H of the added atoms", "rise_Å": 2.02, "Bader_charge_e": [-1.37, -1.29], "change_of_Löwdin_charge_e": -0.04, "back_bonds_an_atom": {"before": 4.0, "kept": 2.5, "broken": 1.5, "new": {"La": 0.5}}, "kept_back_bonds": {"to": "La", "length_Å": [2.379, 2.561], "ICOHP_eV": [-4.11, -2.69], "ICOBI": [0.599, 0.36]}}], "broken_back_bonds_in_the_cell": 12}, "levels_eV": {"about": "The edges are the highest filled and lowest empty levels on the mesh, from the vacuum over the top face. The whole slab's are often states of its untreated back, so the upper half's take only levels with a third or more of their weight above about the starting slab's middle, and can jump by 1 eV or more as a level crosses that share. They are a thin slab's, which may be surface states, and aren't the bulk's ionisation energy or electron affinity.", "edges": {"r²SCAN+rVV10": {"before": {"whole_slab": [-5.61, -1.07], "upper_half": [-6.32, -1.07]}, "after": {"whole_slab": [-5.08, -0.74], "upper_half": [-5.89, -0.74]}}, "HSE06": {"before": {"whole_slab": [-6.22, -0.87], "upper_half": [-7.08, -0.87]}, "after": {"whole_slab": [-5.71, -0.74], "upper_half": [-6.57, -0.74]}}}, "rise_of_the_vacuum_level_over_the_held_atoms'_potential": {"r²SCAN+rVV10": -0.52, "RPBE": -0.53, "rev-vdW-DF2": -0.54, "HSE06": -0.51}}, "other_structures": {"others_that_r²SCAN+rVV10_relaxed_to_within_0.01_to_0.2_eV_a_cell": 2, "some_with_other_sites_or_bonds (which needn't be the next lowest)": [{"r²SCAN+rVV10_energy_above_this_one_eV_a_cell": 0.09, "added_atoms": "6 H bonded to 1 O; 3 F bonded to 3 La, with at least one of those over 0.6 Å above it; 2 F bonded to 2 La; 1 F bonded to 3 La. Broken bonds of the surface's own: 14. New ones: 10."}]}, "structure": {"about": "Relaxed in r²SCAN+rVV10, in Cartesian Å, and without its 54 deepest atoms.", "cell": [[11.786, 0.0, 0.0], [-5.893, 10.207, 0.0], [0.0, 0.0, 31.0]], "added": ["H 0.00 1.95 14.59", "H 3.92 1.95 14.59", "H 7.85 1.95 14.59", "H 1.96 8.04 14.27", "H 5.89 8.04 14.27", "H -1.97 8.04 14.27", "F 3.92 9.97 13.82", "F 0.00 9.97 13.82", "F -3.93 9.97 13.82", "F 0.00 3.04 11.23", "F 3.92 3.04 11.23", "F 7.85 3.04 11.23"], "others": ["O 0.00 2.08 13.64", "O 3.92 2.08 13.64", "O 7.85 2.08 13.64", "F 7.85 4.75 13.56", "F 0.00 4.75 13.56", "F 3.92 4.75 13.56", "O 1.96 7.85 13.33", "O 5.89 7.85 13.33", "O -1.97 7.85 13.33", "La -1.97 3.44 12.48", "La 5.89 3.44 12.48", "La 1.96 3.44 12.48", "La 1.96 10.20 12.42", "La 5.89 10.20 12.42", "La -1.97 10.20 12.42", "La 0.00 6.67 12.20", "La 3.92 6.67 12.20", "La 7.85 6.67 12.20", "F 9.82 1.25 11.56", "F 5.89 1.25 11.56", "F 1.96 1.25 11.56", "O -1.97 5.57 11.53", "O 5.89 5.57 11.53", "O 1.96 5.57 11.53", "F 0.00 8.90 11.32", "F 3.92 8.90 11.32", "F -3.93 8.90 11.32", "F 3.92 0.01 9.94", "F 7.85 0.01 9.94", "F 0.00 0.01 9.94", "F 0.00 6.78 9.79", "F 7.85 6.78 9.79", "F 3.92 6.78 9.79", "F 1.96 3.39 9.70", "F 5.89 3.39 9.70", "F 9.82 3.39 9.70", "La 7.85 2.28 8.70", "La 0.00 2.28 8.70", "La 3.92 2.28 8.70", "La 1.96 5.63 8.70", "La 5.89 5.63 8.70", "La -1.97 5.63 8.70", "La -3.93 9.09 8.67", "La 0.00 9.09 8.67", "La 3.92 9.09 8.67"]}, "run_times": ["r²SCAN+rVV10 relaxation of the starting surface in our DFT code, with other functionals' single points, 2 runs (99 atoms): 763 to 1,169 s each on 16 vCPUs (AMD EPYC, Intel Xeon).", "r²SCAN+rVV10 relaxations of a gas in our DFT code, with other functionals' single points, 3 runs (2 to 4 atoms): 230 to 1,851 s each on 8 vCPUs (AMD EPYC, Intel Xeon).", "relaxations with the treatment undone, on the learned potential PET-MAD-S (1.6): 23 s on 16 vCPUs (Intel Xeon 6975P-C).", "HSE06 single points in our DFT code, from r²SCAN+rVV10's states, 2 runs (99 to 111 atoms): 49 to 109 s each on one H100.", "basin hopping on the learned potentials PET-MAD-XS and PET-MAD-S (1.6), 4 runs (111 atoms): 2,021 to 3,570 s each on 16 vCPUs (AMD EPYC, Intel Xeon).", "random changes to structures, with no calculation: 6 s on 4 vCPUs (Intel Xeon).", "relaxations with a learned potential, and not DFT, 2 runs (111 atoms): 2 to 19 s each on one shared H100.", "r²SCAN+rVV10 relaxations of a coverage's candidates in our DFT code, with other functionals' single points (111 atoms): 3,132 s on 16 vCPUs (AMD EPYC).", "r²SCAN+rVV10 relaxations of the surfaces that products leave behind, in our DFT code, with other functionals' single points (108 atoms): 2,955 s on 16 vCPUs (Intel Xeon 6975P-C)."]}